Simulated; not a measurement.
{"formula": "SrCaFeO4", "space_group": "I4mm", "property": "electric field gradients and quadrupole couplings", "method": {"name": "r²SCAN+U (U = 2.5 eV on Fe)", "program": "dft", "known_error": "In our tests on 74 crystals, none a known magnet or with a U, 83 quadrupole couplings lay typically 10% from the measured ones, but small ones can be far off, and in four salts with nearly degenerate d orbitals Fe's Mössbauer splittings were mostly 1.6 to 3 times too large."}, "notes": ["The gradients are for atoms at rest. Vzz is the tensor's principal value of largest size. A coupling is the size of eQVzz/h, for the isotope's tabulated quadrupole moment Q (Stone, IAEA, INDC(NDS)-0833, 2021). A site's number counts its element's sites in the structure's order.", "The gradients are those of the magnetic state, whose order, uneven filling of the orbitals or slight distortion can give a site a gradient or an asymmetry that the structure's symmetry forbids. Where it makes a site's atoms differ, the largest is given. An NQR line leaves out the hyperfine field of that order, which would split it.", "The remaining notes are on the crystal's structure and ground state.", "r²SCAN+U can choose the wrong magnetic order, or give one to a crystal that really has none."], "caution": "Some of these results are doubtful; see the notes after them.", "values": {"sites": {"Sr": {"Vzz_1e21_V_per_m2": -3.51, "asymmetry": 0.0, "isotope": "87Sr", "quadrupole_coupling_size_MHz": 25.9, "highest_NQR_line_MHz": 4.32}, "Ca": {"Vzz_1e21_V_per_m2": -1.73, "asymmetry": 0.0, "isotope": "43Ca", "quadrupole_coupling_size_MHz": 1.7, "highest_NQR_line_MHz": 0.365}, "Fe": {"Vzz_1e21_V_per_m2": -0.91, "asymmetry": 0.0}, "O1": {"Vzz_1e21_V_per_m2": 7.05, "asymmetry": 0.0, "Vzz_axis": "along c (towards a neighbouring Fe)", "isotope": "17O", "quadrupole_coupling_size_MHz": 4.36, "highest_NQR_line_MHz": 1.31}, "O2": {"Vzz_1e21_V_per_m2": 6.77, "asymmetry": 0.0, "Vzz_axis": "along c (towards a neighbouring Fe)", "isotope": "17O", "quadrupole_coupling_size_MHz": 4.19, "highest_NQR_line_MHz": 1.26}, "O3": {"Vzz_1e21_V_per_m2": 11.0, "asymmetry": 0.13, "Vzz_axis": "at right angles to c (towards a neighbouring Fe)", "isotope": "17O", "quadrupole_coupling_size_MHz": 6.81, "highest_NQR_line_MHz": 2.04}}}, "structure": {"cell": {"a": 3.807, "c": 12.115}, "sites": [["Sr", "2a", 0, 0, 0], ["Ca", "2a", 0, 0, 0.2861], ["Fe", "2a", 0, 0, 0.6462], ["O", "2a", 0, 0, 0.4825], ["O", "2a", 0, 0, 0.8037], ["O", "4b", 0, 0.5, 0.1493]], "relaxed_in": "r²SCAN+U (U = 2.5 eV on Fe)", "starting_structure": "a calculated one from the Alexandria database"}, "ground_state": {"method": "r²SCAN+U", "program": "dft", "energy_above_hull_meV_per_atom": 26, "magnetic_order": "ferromagnetic"}, "notes_on_the_results": {"notes": ["By Löwdin's projections, O1's p orbital along the axis of Vzz holds 1.56 electrons, and the two across it 1.73 each on average; O2's p orbital along the axis of Vzz holds 1.54 electrons, and the two across it 1.73 each on average; O3's p orbital along the axis of Vzz holds 1.52 electrons, and the two across it 1.76 each on average. These counts move charge from anions to cations, so they compare only between sites with like neighbours, and to about 0.03 electron. In our tests such counts followed large changes of a gradient, but not always those of about 10%.", "At Sr, Ca and Fe, a coarser mesh of k-points may change the gradient by up to a quarter, or by 0.04 × 10²¹ V/m² where it is small.", "The remaining notes are on the crystal's structure and ground state.", "The Fe ions lie on a symmetry axis and, by a rough count from the net moment, may have their d level partly filled, and no run started from a Jahn–Teller distortion that alternates from ion to ion. So r²SCAN+U could have missed a gap that needs such a distortion, or an order of the orbitals or charges.", "The electrons with a U may settle in several states, and this is the lowest that a search found in this cell.", "The crystal comes out as a metal with its U, which suits insulators: a U favours moments, and an order of charges or orbitals that would open a gap can be missed."]}, "run_times": {"this_property": ["r²SCAN+U single point with electric field gradients, 2 runs (7 atoms, spin-polarised): 30 s (2,304 k-points) and 49 s (4,608 k-points) on 16 vCPUs (AMD EPYC).", "r²SCAN+U single point (7 atoms, 1,600 k-points, spin-polarised): 80 s on 4 vCPUs (AMD EPYC).", "Together these used 26 vCPU-minutes."]}}